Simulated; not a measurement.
{"formula": "PbBeF4", "space_group": "Pnma", "property": "spin–orbit splittings at the band edges", "method": {"name": "r²SCAN with spin–orbit coupling", "program": "dft", "known_error": "In our tests on 11 semiconductors with no atom heavier than tellurium, r²SCAN's split-off energies were typically 5% under the measured ones (in Carrier and Wei, arXiv:cond-mat/0403409), while its gaps are usually too narrow, and its spin splittings have had only one test against measurement (Sakano et al., arXiv:1205.3005)."}, "notes": ["The bands, and so the gap, were made self-consistent with spin–orbit coupling, with no atom moved.", "The crystal has an inversion, which with time reversal keeps every level twofold, so no band's spins are split.", "Coordinates of k are in the reciprocal axes of the conventional cell.", "The remaining notes are on the crystal's structure and ground state.", "Without spin–orbit coupling, the gap in r²SCAN+rVV10 of a halide of Tl or Pb is typically about 10% too narrow.", "With spin–orbit coupling a gap in r²SCAN+rVV10 is usually too narrow, so it needn't be nearer the real one than the gap without."], "caution": "The crystal's structure or ground state is in some doubt; see the notes after the results.", "structure": {"cell": {"a": 8.736, "b": 5.334, "c": 6.996}, "sites": [["Pb", "4c", 0.2428, 0.25, 0.2512], ["Be", "4c", 0.0584, 0.25, 0.764], ["F", "4c", 0.1328, 0.25, 0.5622], ["F", "4c", 0.2003, 0.25, 0.9021], ["F", "8d", -0.0329, 0.0091, 0.7954]], "relaxed_in": "r²SCAN+rVV10", "starting_structure": "a calculated one from the Materials Project"}, "values": {"r²SCAN_gap_without_the_coupling_eV": 5.85, "r²SCAN_gap_with_the_coupling_eV": 5.39, "valence_top_at": "near k = (0, 0.5, 0.46)", "conduction_bottom_at": "near k = (0, 0.5, 0.46)", "valence_spin_splitting_meV": 0, "valence_spin_splitting_coefficient_α_eV_Å": 0, "conduction_spin_splitting_meV": 0, "conduction_spin_splitting_coefficient_α_eV_Å": 0}, "ground_state": {"method": "r²SCAN+rVV10", "program": "dft", "energy_above_hull_meV_per_atom": 58, "magnetic_order": "none"}, "notes_on_the_results": {"notes": ["Without the coupling, neither edge is a threefold level that lies clear of the other bands, so no split-off energy is given.", "The remaining notes are on the crystal's structure and ground state.", "The crystal's relaxation moved far from the starting structure.", "The crystal lies 58 meV per atom above another structure of this formula, one built by analogy with a form of SrBeF₄, in space group P2_1/c."]}, "run_times": {"this_property": ["r²SCAN single point, 2 runs (24 atoms): 11 s (36 k-points) and 23 s (120 k-points) on 4 vCPUs (AMD EPYC).", "r²SCAN single point with band energies, 3 runs (24 atoms, 36 k-points): from 8 s (bands at 31 k-points) to 12 s (bands at 56 k-points) on 16 vCPUs (AMD EPYC), summing to 28 s.", "r²SCAN+SOC single point with band energies (24 atoms, 36 k-points, with a search for the band edges over many further k-points): 24 s on 16 vCPUs (AMD EPYC).", "Together these used 16 vCPU-minutes."]}}